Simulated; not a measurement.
{"formula": "Y4AgAu2", "space_group": "R-3m", "property": "electric field gradients and quadrupole couplings", "method": {"name": "r²SCAN", "program": "dft", "known_error": "These runs use's own PAW data, which differ from the ground state's."}, "notes": ["The gradients are for atoms at rest. Vzz is the tensor's principal value of largest size. A coupling is the size of eQVzz/h, for the isotope's tabulated quadrupole moment Q (Stone, IAEA, INDC(NDS)-0833, 2021). A site's number counts its element's sites in the structure's order.", "Spin–orbit coupling is left out, which can move the gradients at and beside Au. In our tests it moved some heavy elements' by next to nothing, and Bi's in Bi₂Se₃ by over half."], "caution": "Some of these results are doubtful; see the notes after them.", "structure": {"cell": {"a": 5.04, "c": 24.556}, "sites": [["Y", "6c", 0, 0, 0.1265], ["Y", "6c", 0, 0, 0.3774], ["Ag", "3a", 0, 0, 0], ["Au", "6c", 0, 0, 0.2474]], "relaxed_in": "r²SCAN", "starting_structure": "a calculated one from the Alexandria database"}, "values": {"sites": {"Y1": {"Vzz_1e21_V_per_m2": -4.52, "asymmetry": 0.0}, "Y2": {"Vzz_1e21_V_per_m2": 4.78, "asymmetry": 0.0}, "Ag": {"Vzz_1e21_V_per_m2": 1.11, "asymmetry": 0.0}, "Au": {"Vzz_1e21_V_per_m2": 4.84, "asymmetry": 0.0, "Vzz_axis": "along c (towards a neighbouring Y)", "isotope": "197Au", "quadrupole_coupling_size_MHz": 64.0, "highest_NQR_line_MHz": 32.0}}}, "ground_state": {"method": "r²SCAN", "program": "dft", "energy_above_hull_meV_per_atom": 94, "magnetic_order": "none"}, "notes_on_the_results": {"notes": ["By Löwdin's projections in the DFT code, Au's d orbitals hold 9.54 electrons, and dxy + dx²−y² − (dxz + dyz)/2 − dz² is 0.00, with z along the axis of Vzz. These counts move charge from anions to cations, so they compare only between sites with like neighbours, and to about 0.03 electron. A positive imbalance makes Vzz more positive, but uneven p orbitals, which aren't counted, often outweigh it.", "The gradient at Au is less sure than the known error says. Those of linear gold(I) were 11 to 38% too small, and those of square-planar gold(III) up to 1.9 mm/s off, most of all where the measured one is near zero.", "At Y1, Y2 and Ag, a coarser mesh of k-points may change the gradient by up to a quarter, or by 0.04 × 10²¹ V/m² where it is small."]}, "run_times": {"this_property": ["r²SCAN single point with electric field gradients (7 atoms, 2,048 k-points): 55 s on 4 vCPUs (Intel Xeon).", "r²SCAN single point with electric field gradients on a coarser k-mesh as a check (7 atoms, 1,323 k-points): 75 s on 4 vCPUs (Intel Xeon).", "r²SCAN single point (7 atoms, 500 k-points): 24 s on 4 vCPUs (Intel Xeon).", "Together these used 10 vCPU-minutes."]}}